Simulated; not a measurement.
{"formula": "InZrF5", "space_group": "C2/c", "property": "spin–orbit splittings at the band edges", "method": {"name": "r²SCAN with spin–orbit coupling", "program": "dft", "known_error": "In our tests on 11 semiconductors with no atom heavier than tellurium, r²SCAN's split-off energies were typically 5% under the measured ones (in Carrier and Wei, arXiv:cond-mat/0403409), while its gaps are usually too narrow, and its spin splittings have had only one test against measurement (Sakano et al., arXiv:1205.3005)."}, "notes": ["The bands, and so the gap, were made self-consistent with spin–orbit coupling, with no atom moved.", "The crystal has an inversion, which with time reversal keeps every level twofold, so no band's spins are split.", "Coordinates of k are in the reciprocal axes of the conventional cell.", "The remaining notes are on the crystal's structure and ground state.", "The gap of a halide in r²SCAN is typically 25 to 35% too narrow, by our tests."], "caution": "The crystal's structure or ground state is in some doubt; see the notes after the results.", "structure": {"cell": {"a": 8.123, "b": 7.994, "c": 8.004, "beta": 97.08}, "sites": [["In", "4e", 0, 0.4775, 0.25], ["Zr", "4a", 0, 0, 0], ["F", "4e", 0, 0.9221, 0.25], ["F", "8f", 0.0655, 0.2271, 0.0882], ["F", "8f", 0.2373, 0.0604, 0.5106]], "relaxed_in": "r²SCAN", "starting_structure": "a calculated one from the Alexandria database"}, "values": {"r²SCAN_gap_without_the_coupling_eV": 3.56, "r²SCAN_gap_with_the_coupling_eV": 3.54, "valence_top_at": "zone-boundary point k = (1, 0, 0)", "conduction_bottom_at": "Γ", "valence_spin_splitting_meV": 0, "valence_spin_splitting_coefficient_α_eV_Å": 0, "conduction_spin_splitting_meV": 0, "conduction_spin_splitting_coefficient_α_eV_Å": 0}, "ground_state": {"method": "r²SCAN", "program": "dft", "energy_above_hull_meV_per_atom": 75, "magnetic_order": "none"}, "notes_on_the_results": {"notes": ["Without the coupling, neither edge is a threefold level that lies clear of the other bands, so no split-off energy is given.", "The remaining notes are on the crystal's structure and ground state.", "The crystal's relaxation moved far from the starting structure.", "Another structure of this formula, one built by analogy with a form of TlZrF₅, in space group P2_1/c, lies 69 meV per atom below the crystal."]}, "run_times": {"this_property": ["r²SCAN+SOC single point with band energies (14 atoms, 36 k-points, with a search for the band edges over many further k-points): 9 s on 16 vCPUs (AMD EPYC)."]}}